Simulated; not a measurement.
{"formula": "TaNb3Zn8", "space_group": "P3m1", "property": "electric field gradients and quadrupole couplings", "method": {"name": "r²SCAN", "program": "dft", "known_error": "In our tests on 74 crystals, 83 quadrupole couplings of various elements lay typically 10% from the measured ones, and within 25% four times in five, though small ones can be far off."}, "notes": ["The gradients are for atoms at rest. Vzz is the tensor's principal value of largest size. A coupling is the size of eQVzz/h, for the isotope's tabulated quadrupole moment Q (Stone, IAEA, INDC(NDS)-0833, 2021). A site's number counts its element's sites in the structure's order.", "Spin–orbit coupling is left out, which can move the gradients at and beside Ta. In our tests it moved some heavy elements' by next to nothing, and Bi's in Bi₂Se₃ by over half.", "At Ta, Zn1, Zn2, Zn3 and Zn4, a coarser mesh of k-points may change the gradient by up to a quarter, or by 0.04 × 10²¹ V/m² where it is small."], "caution": "Some of these results are doubtful; see the notes after them.", "values": {"sites": {"Ta": {"Vzz_1e21_V_per_m2": -3.38, "asymmetry": 0.0, "isotope": "181Ta", "quadrupole_coupling_size_MHz": 259, "highest_NQR_line_MHz": 55.6}, "Nb1": {"Vzz_1e21_V_per_m2": -1.55, "asymmetry": 0.0, "Vzz_axis": "along c (towards a neighbouring Ta)", "isotope": "93Nb", "quadrupole_coupling_size_MHz": 12.0, "highest_NQR_line_MHz": 2.0}, "Nb2": {"Vzz_1e21_V_per_m2": -0.53, "asymmetry": 0.0, "Vzz_axis": "along c (towards a neighbouring Nb)", "isotope": "93Nb", "quadrupole_coupling_size_MHz": 4.07, "highest_NQR_line_MHz": 0.678}, "Nb3": {"Vzz_1e21_V_per_m2": -0.22, "asymmetry": 0.0, "Vzz_axis": "along c (towards a neighbouring Nb)", "isotope": "93Nb", "quadrupole_coupling_size_MHz": 1.67, "highest_NQR_line_MHz": 0.278}, "Zn1": {"Vzz_1e21_V_per_m2": 4.38, "asymmetry": 0.0, "isotope": "67Zn", "quadrupole_coupling_size_MHz": 12.9, "highest_NQR_line_MHz": 3.88}, "Zn2": {"Vzz_1e21_V_per_m2": 4.4, "asymmetry": 0.0, "isotope": "67Zn", "quadrupole_coupling_size_MHz": 13.0, "highest_NQR_line_MHz": 3.9}, "Zn3": {"Vzz_1e21_V_per_m2": 5.24, "asymmetry": 0.22, "isotope": "67Zn", "quadrupole_coupling_size_MHz": 15.5, "highest_NQR_line_MHz": 4.59}, "Zn4": {"Vzz_1e21_V_per_m2": 5.15, "asymmetry": 0.25, "isotope": "67Zn", "quadrupole_coupling_size_MHz": 15.2, "highest_NQR_line_MHz": 4.5}}}, "structure": {"cell": {"a": 5.026, "c": 8.058}, "sites": [["Ta", "1a", 0, 0, 0], ["Nb", "1a", 0, 0, 0.3626], ["Nb", "1b", "1/3", "2/3", 0.4999], ["Nb", "1b", "1/3", "2/3", 0.8628], ["Zn", "1c", "2/3", "1/3", 0.4311], ["Zn", "1c", "2/3", "1/3", 0.9313], ["Zn", "3d", 0.4942, 0.5058, 0.1809], ["Zn", "3d", 0.8392, 0.1608, 0.6815]], "relaxed_in": "r²SCAN", "starting_structure": "a guess, made by putting other elements into another crystal's structure, and relaxing or resizing it with learned potentials"}, "ground_state": {"method": "r²SCAN", "program": "dft", "energy_above_hull_meV_per_atom": 3, "magnetic_order": "none"}, "notes_on_the_results": {"notes": ["At Nb2, a coarser mesh of k-points changes the gradient by 9%.", "At Nb3, a coarser mesh of k-points changes the gradient by 22%.", "By Löwdin's projections, Nb1's d orbitals hold 4.84 electrons, and dxy + dx²−y² − (dxz + dyz)/2 − dz² is −0.05, with z along the axis of Vzz; Nb2's d orbitals hold 4.84 electrons, and dxy + dx²−y² − (dxz + dyz)/2 − dz² is −0.03, with z along the axis of Vzz; Nb3's d orbitals hold 4.85 electrons, and dxy + dx²−y² − (dxz + dyz)/2 − dz² is −0.02, with z along the axis of Vzz. These counts move charge from anions to cations, so they compare only between sites with like neighbours, and to about 0.03 electron. A positive imbalance makes Vzz more positive, but uneven p orbitals, which aren't counted, often outweigh it."]}, "run_times": {"this_property": ["r²SCAN single point with electric field gradients (12 atoms, 1,352 k-points): 27 s on 16 vCPUs (AMD EPYC).", "r²SCAN single point with electric field gradients (12 atoms, 600 k-points): 34 s on 4 vCPUs (AMD EPYC).", "r²SCAN single point (12 atoms, 600 k-points): 48 s on 4 vCPUs (AMD EPYC).", "Together these used 13 vCPU-minutes."]}}